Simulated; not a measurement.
{"formula": "Zn2TeS", "space_group": "P-4m2", "property": "band gap under pressure", "method": {"name": "r²SCAN, from cells of slightly less and more volume with the shape and atoms relaxed, at 0 K", "program": "dft", "known_error": "In our tests of r²SCAN on nine mostly stiff crystals without moments, the gap's dE/d ln V was on average 1.0 eV from the measured one and its dE/dP 7 meV per GPa, though a soft crystal's error per GPa can be many times that."}, "notes": ["The slopes leave out spin–orbit coupling, which can change them.", "The remaining notes are on the crystal's structure and ground state.", "The gap in r²SCAN is typically 20 to 30% too narrow, by our tests.", "With spin–orbit coupling a gap in r²SCAN is usually too narrow, so it needn't be nearer the real one than the gap without."], "values": {"gap_slope_with_pressure_meV_per_GPa": 27.6, "gap_slope_with_log_volume_eV": -1.68, "least_direct_gap_slope_with_log_volume_eV": -1.68, "hydrostatic_bulk_modulus_GPa": 61.1}, "structure": {"cell": {"a": 4.081, "c": 5.728}, "sites": [["Zn", "2g", 0, 0.5, 0.2813], ["Te", "1a", 0, 0, 0], ["S", "1c", 0.5, 0.5, 0.5]], "relaxed_in": "r²SCAN", "starting_structure": "a calculated one from the Open Quantum Materials Database"}, "ground_state": {"method": "r²SCAN", "program": "dft", "energy_above_hull_meV_per_atom": 68, "band_gap_eV": 1.42, "band_gap_with_spin_orbit_eV": 1.2, "magnetic_order": "none"}, "notes_on_the_results": {"notes": ["With 2% less and more volume (steps of 0.02 in ln V), and the shape and atoms relaxed, the pressure changes by +1.28 and −1.17 GPa, which is a bulk modulus of 61.1 GPa. Each 1% of volume changes a by 0.33% and c by 0.35%.", "The r²SCAN gap changes by +31 meV when squeezed and by −36 meV when stretched, so dE/d ln V is −1.68 eV and dE/dP is 27.6 meV per GPa.", "The gap stays direct, so the least direct gap has nearly the same slope."]}, "run_times": {"this_property": ["r²SCAN relaxation in a fixed cell, 5 runs (4 atoms, 392 k-points): from 9 s (1 step) to 12 s (2 steps) on 4 vCPUs (AMD EPYC), summing to 52 s.", "r²SCAN single point with band energies, 3 runs (4 atoms, 96 k-points, bands at 64 k-points): 7 s each on 4 vCPUs (AMD EPYC), summing to 21 s.", "Together these used 4.9 vCPU-minutes."]}}